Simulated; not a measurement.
{"formula": "C6H13NO4", "space_group": "P2/c", "property": "spin–orbit splittings at the band edges", "method": {"name": "r²SCAN with spin–orbit coupling", "program": "dft", "known_error": "In our tests on 11 semiconductors with no atom heavier than tellurium, r²SCAN's split-off energies were typically 5% under the measured ones (in Carrier and Wei, arXiv:cond-mat/0403409), while its gaps are usually too narrow, and its spin splittings have had only one test against measurement (Sakano et al., arXiv:1205.3005)."}, "notes": ["The bands, and so the gap, were made self-consistent with spin–orbit coupling, with no atom moved.", "The crystal has an inversion, which with time reversal keeps every level twofold, so no band's spins are split.", "Coordinates of k are in the reciprocal axes of the conventional cell.", "The remaining notes are on the crystal's structure and ground state.", "Another structure of this formula may hold other molecules, as an isomer does, and then isn't a form of the same compound.", "The gap in r²SCAN+rVV10 is typically 20 to 30% too narrow, by our tests."], "structure": {"cell": {"a": 8.404, "b": 5.45, "c": 10.916, "beta": 123.72}, "sites": [["C", "4g", 0.0456, 0.1003, 0.3336], ["C", "4g", 0.3533, 0.4105, 0.747], ["C", "4g", 0.407, 0.2721, 0.1159], ["H", "2a", 0, 0, 0], ["H", "4g", 0.2523, 0.4721, 0.252], ["H", "4g", 0.2829, 0.3042, 0.6459], ["H", "4g", 0.3096, 0.1475, 0.1204], ["H", "4g", 0.3291, 0.391, 0.0198], ["H", "4g", 0.4266, 0.2904, 0.8427], ["H", "4g", 0.4809, 0.1721, 0.3844], ["O", "4g", 0.0625, 0.0048, 0.1299], ["O", "4g", 0.2058, 0.1896, 0.417], ["N", "2f", 0.5, 0.4304, 0.25]], "relaxed_in": "r²SCAN+rVV10", "starting_structure": "a measured one from the Crystallography Open Database"}, "values": {"r²SCAN_gap_without_the_coupling_eV": 4.16, "r²SCAN_gap_with_the_coupling_eV": 4.16, "valence_top_at": "zone-boundary point k = (0, 0.5, 0)", "conduction_bottom_at": "zone-boundary point k = (0.5, 0.5, 0)", "valence_spin_splitting_meV": 0, "valence_spin_splitting_coefficient_α_eV_Å": 0, "conduction_spin_splitting_meV": 0, "conduction_spin_splitting_coefficient_α_eV_Å": 0}, "ground_state": {"method": "r²SCAN+rVV10", "program": "dft", "energy_above_hull_meV_per_atom": 154, "magnetic_order": "none"}, "notes_on_the_results": {"notes": ["Without the coupling, neither edge is a threefold level that lies clear of the other bands, so no split-off energy is given.", "The remaining notes are on the crystal's structure and ground state.", "Its volume ends 5% smaller than in the measured structure from which it began. The calculation leaves out thermal and zero-point expansion.", "Another structure of this formula, a measured one (COD 2211746) in space group P2/c too but with its atoms arranged differently, lies 44 meV per atom below the crystal."]}, "run_times": {"this_property": ["r²SCAN single point, 2 runs (48 atoms): 7 s (32 k-points) and 14 s (100 k-points) on 16 vCPUs.", "r²SCAN single point with band energies, 2 runs (48 atoms, 32 k-points): 8 s (bands at 38 k-points) and 14 s (bands at 79 k-points) on 16 vCPUs (AMD EPYC).", "r²SCAN+SOC single point with band energies (48 atoms, 32 k-points, with a search for the band edges over many further k-points): 20 s on 16 vCPUs (AMD EPYC).", "Together these used 17 vCPU-minutes."]}}